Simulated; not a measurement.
{"formula": "Ta9VO25", "space_group": "I-4", "property": "point defect", "of": {"defect": "Ta vacancy", "site": ["Ta", "8g", 0.1184, 0.6764, 0.997]}, "method": {"name": "r²SCAN supercell at one k-point, searched from several starting structures in PBEsol, corrected for its size, and set against HSE06's band edges", "program": "VASP 6.6.1, with our DFT code for the band edges and the permittivity, our DFT code for the search for higher spins, and pydefect 0.10.1 for the correction", "known_error": "This sort of defect wasn't checked systematically, but donors' levels deeper than 0.1 eV were 0.4 eV from measured ones on average, and anion vacancies' 0.6 eV; formation energies were 0.5 eV off for Schottky and Frenkel pairs, nearly all in halides, and a like calculation of neutral oxygen vacancies was 0.8 eV off."}, "notes": ["The remaining notes are on the crystal's structure and ground state.", "In our tests on thirteen oxides of pentavalent V, the gap in r²SCAN was from 13% narrower than the measured one to 30% wider, and more often wider."], "caution": "Some of these results are doubtful; see the notes after them.", "structure": {"cell": {"a": 15.734, "c": 3.828}, "sites": [["Ta", "2a", 0, 0, 0], ["Ta", "8g", 0.1033, 0.2201, 0.9984], ["Ta", "8g", 0.1184, 0.6764, 0.997], ["V", "2c", 0, 0.5, 0.25], ["O", "2b", 0, 0, 0.5], ["O", "8g", 0.0114, 0.7211, 0.9954], ["O", "8g", 0.052, 0.1157, 0], ["O", "8g", 0.0563, 0.4275, 0.4885], ["O", "8g", 0.1128, 0.2524, 0.4975], ["O", "8g", 0.1475, 0.6585, 0.5024], ["O", "8g", 0.1767, 0.7833, 0.0066]], "relaxed_in": "r²SCAN", "starting_structure": "a calculated one from the Materials Project"}, "values": {"host_band_gap_eV": 4.05, "stable_charges": [3, 2, -1, -5], "further_charges_may_be_stable": true, "transition_levels": [{"charges": "+3/+2", "above_valence_band_eV": null, "below_conduction_band_eV": null}, {"charges": "+2/-1", "above_valence_band_eV": 1.34, "below_conduction_band_eV": 2.7}, {"charges": "-1/-5", "above_valence_band_eV": 2.3, "below_conduction_band_eV": 1.75}], "formation_energy_with_fermi_level_at_valence_band_top_eV": {"+3": null, "+2": null, "+1": 5.46, "0": 6.68, "-1": 7.89, "-2": 10.76, "-3": 13.15, "-5": 17.1}, "formation_energy_with_fermi_level_in_mid_gap_eV": 5.87, "growth_for_these_energies": {"favours_the_defect": "most", "chemical_potentials_from_elements_at_0_K_eV": {"Ta": -8.12}, "in_equilibrium_with": ["O₂ gas at 1000 K and 1 bar", "solid TaVO₅ from the Materials Project"]}, "opposite_growth": {"chemical_potentials_from_elements_at_0_K_eV": {"Ta": -4.32}, "in_equilibrium_with": ["solid Ta₂O₅ (structure by analogy)", "solid TaVO₄ from the Materials Project"], "adds_to_formation_energy_eV": 3.8}, "unpaired_electrons": {"+3": null, "+2": null, "-1": 2, "-5": 0}}, "ground_state": {"method": "r²SCAN", "program": "our DFT code", "energy_above_hull_meV_per_atom": 0, "magnetic_order": "none"}, "notes_on_the_results": {"notes": ["Charges from +3 to −5 were calculated, in a supercell of 105 atoms whose images lie 11.5 Å apart. There, at one mean-value k-point, away from Γ, VASP relaxed 84 defect structures with PBEsol, and then, with r²SCAN, the best at each charge that the defect held. A relaxation stops, often at its first step in the second functional, once it is predicted to gain under 4 meV more in the first or 8 meV in the second, and that gain is counted. One that runs out of steps may have up to 50 meV left. The size correction (after Kumagai and Oba) uses a static permittivity of 35 to 55 by axis. Of three sites it is on the one that is lowest at a charge of −5, by 0.60 and 5.45 eV in PBEsol. Its other charges were started only there, and on another site its levels may differ.", "Aligned by the mean electrostatic potential, HSE06's valence-band top lies 0.70 eV below r²SCAN's, and its conduction-band bottom 0.35 eV above r²SCAN's, whose gap is 3.00 eV with the supercell's settings. These values leave out spin–orbit coupling, which hardly changes the ground state's gap. Unless it is said below, a deep level stays put while those edges move, so its depth changes by that edge's shift.", "The level (−1/−5) takes more than one electron at once (negative U), and there the charge −2 lies 0.57 eV higher, −3 lies 0.65 eV higher and −4 lies 0.64 eV higher with its hole self-trapped (and its self-interaction taken out).", "At a charge of −5, its 5 nearest O (at first 1.83 to 2.02 Å away) move about 0.1 Å outwards. At a charge of −1, with two unpaired electrons and 96% of the atoms' spin on two O, one O atom nearby moves 1.4 Å, and then has 1 O at 1.22 Å. At a charge of +2, with one unpaired electron and 93% of the atoms' spin on two O, one O atom nearby moves 1.9 Å, into the empty site, and then has 1 O at 1.33 Å, while one other O atom moves 1.6 Å, and 4 atoms have between them formed 2 O–O bonds of 1.25 to 1.33 Å. At a charge of +3, with two unpaired electrons and 82% of the atoms' spin on two O, one O atom nearby moves 1.6 Å, and then has 1 O at 1.22 Å, while one other O atom moves 1.4 Å towards the site, and 4 atoms have between them formed 2 O–O bonds of 1.23 Å.", "At a charge of −3 it or the atoms near it can rearrange, but the best such structure that was found misses being stable by 0.65 eV where it comes nearest: one O atom nearby moves 1.0 Å, and then has 1 O at 1.42 Å.", "Where a closed shell's last filled and first empty orbitals lay close in energy and were at least partly localised, our DFT code relaxed it in r²SCAN both without spin and as a triplet. For the charge of +3, where they lay 0.79 eV apart, the triplet was then relaxed in VASP too, and there it lies 0.30 eV lower than the closed shell, and so takes its place. No state with opposed spins and no net moment was sought.", "At a charge of −3 or above, the vacancy's holes can bond the anions around it in many ways. So further starting structures brought those anions together, or moved one towards the empty site. The most promising new structures, if any, were also relaxed in r²SCAN, and count where it finds them clearly lower. A still lower one isn't ruled out. At a charge of −5 the correction for the cell's size is 1.4 eV. It takes the charge as a point, and hasn't been tested here at so high a charge, so what rests on that state is less sure than usual.", "With the Fermi level at the valence-band top, V on Ta's site and a distant vacancy of V together cost 3.9 eV less, so there this vacancy may turn into such a pair.", "With the Fermi level at the valence-band top, the formation energy is 15.44 eV at a charge of −4. By these runs that charge is never stable.", "O₂ is taken as no richer than at 1000 K and 1 bar, and all else is at 0 K. With the Fermi level less than 0.63 eV below the conduction-band bottom its energy is below zero, so it would form until it had pushed the Fermi level back.", "Each charge's spin was chosen at a k-point that splits degenerate levels, and in PBEsol unless another came close there or a triplet was run as above, so a higher one may be the true one. Only the nearest neighbours are listed, so longer bonds may be left out. In such a compound of Ta and V, HSE06's gap may be too wide as well as too narrow, and the levels' depths err with it. The edges' error also passes into the formation energies of charged states, and of those with a shallow or localised carrier.", "Separate calculations, on this crystal or similar ones, suggest that, at a charge of +3 or +2, the vacancy may have a lower structure than this search found. So the values that this is estimated to change most aren't given, and others may be off by some tenths of an eV. The other values and notes are for the structures that were found, which may persist behind a barrier that wasn't calculated."]}, "run_times": {"this_property": ["Our DFT code, r²SCAN single point (35 atoms, 24 k-points): 26 s on 4 vCPUs (AMD EPYC).", "Our DFT code, HSE06 single point with band energies (35 atoms, 24 k-points, bands at 3 k-points): 5.2 min on 16 vCPUs (AMD EPYC).", "Our DFT code, r²SCAN single point with band energies (35 atoms, 40 k-points, bands at 4 k-points): 15 s on 16 vCPUs (AMD EPYC).", "Our DFT code, r²SCAN DFPT Γ-point phonons, permittivity and Born charges with their ground state (35 atoms, 24 k-points, further k-points of its own for the field's response): 2.6 min on 16 vCPUs (AMD EPYC).", "Our DFT code, r²SCAN DFPT Γ-point phonons with their ground state (35 atoms, 80 k-points): 4.8 min on 16 vCPUs (AMD EPYC).", "pydefect, finite-size charge corrections, 109 runs: 2 to 7 s each on 4 vCPUs, summing to 4.9 min.", "Our DFT code, r²SCAN relaxation of a supercell's atoms, to compare its spins (104 atoms, 1 k-point, 6 steps): 6.9 min on 4 vCPUs (Intel Xeon).", "Our DFT code, r²SCAN relaxation of a supercell's atoms, to compare its spins (104 atoms, 1 k-point, spin-polarised, 9 steps): 4.8 min on 16 vCPUs (Intel Xeon).", "Its runs, timed or not, include those on the perfect crystal, and any on an element, but not those behind its hull of competing phases."]}}